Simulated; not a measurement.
{"material": "amorphous SiO₂/largely crystalline HfO₂ with an oxide layer of 50% Ta and 50% Y", "family": "dipole layers between amorphous silica and largely crystalline hafnia", "design": {"dopant": "Y", "codopant": "Ta", "share": 50}, "added_cations_1e14_per_cm2": {"Ta": 3.63, "Y": 3.63}, "method": "Learned potentials made this structure. NEP89 quenched the two films, and PET-MAD relaxed them, and then, with every mass set to 25 u, melted the middle of the stack at 5000 K, held it at 3200 K for 4.5 ps, cooled it to 1400 K in 9 ps and then to 100 K, and relaxed it. r²SCAN at 500 eV (PAW, Γ point, dipole correction) then relaxed it for up to 12 steps, towards 0.12 eV/Å. Atoms tagged 0 stayed where the potentials put them, and those tagged 2 moved as one body. The undoped stacks' and crystalline oxides' values were calculated beforehand in the DFT code, with the same PAW files. A threshold shift is the vacuum step of a blank, which is the same stack with a layer of HfO₂, less this stack's.", "check_against_measurements": "This method missed its check: for six elements, differences between mean shifts were 0.32 V off, where 0.25 was allowed and predicting no change gives 0.44. That supports a large change's direction, and not its size. The other quantities are unchecked. Measured with Y alone, in other stacks: −0.14 V for 0.1 nm of its oxide, and −0.22 V for 0.7 nm (Zheng et al., IEEE Transactions on Electron Devices, 2022).", "limits": "There is no silicon channel, gate metal or fixed charge, and the layer was put at the interface by hand. The potentials have no explicit long-range electrostatics. PET-MAD's energies favour large dipoles more than r²SCAN's do, so it probably exaggerates differences between layers. The slab's free faces can set its gap. The melt's height is fixed by an assumed volume for each oxide, which the added thickness mostly repeats.", "note": "This is one small glass. Its step scatters from glass to glass by 0.6 to 1.2 V, depending on the layer, so only the mean of many is a prediction. A state's shares are as the DFT code divides it among the atoms, and another division would give other shares.", "zero_of_the_shifts": "The blank only adds HfO₂ to HfO₂, which should shift nothing, yet its vacuum step lies 0.26 ± 0.05 V from that of the stack with no layer, for an unknown cause. So the zero of these shifts is unsure by about that much, and those from the blank were mostly more negative than the measured ones. This layer's mean shift is negative from the blank and positive from the stack with no layer, so the calculation doesn't show which way it moves a threshold.", "threshold_shift_of_all_cells_V": {"mean": -0.255, "standard_error": 0.076, "cells": 125, "mean_from_the_stack_with_no_layer": 0.014}, "r2SCAN": {"vacuum_step_hafnia_less_silica_eV": -1.563, "slab_gap_eV": 4.288, "highest_filled_state_shares": {"O": 0.95, "Si": 0.02, "Hf": 0.0, "Ta": 0.01, "Y": 0.02}, "lowest_empty_state_shares": {"O": 0.38, "Si": 0.0, "Hf": 0.23, "Ta": 0.35, "Y": 0.03}, "threshold_shift_V": 0.613, "largest_force_left_eV_per_angstrom": 0.096, "dopants": {"Ta": {"effective_coordination_number": 4.92, "oxygen_bond_angstrom": 1.926, "share_of_its_oxygens_on_Si": 0.1, "share_of_its_oxygens_on_Hf": 0.65}, "Y": {"effective_coordination_number": 5.66, "oxygen_bond_angstrom": 2.304, "share_of_its_oxygens_on_Si": 0.26, "share_of_its_oxygens_on_Hf": 0.61}}, "Si_O_Si_bridges": 44, "oxygens_on_one_Si": 8, "O_O_bonds": 0}, "structure_from_the_learned_potentials": {"cell_angstrom": [10.5, 10.5, 29.0], "elements": "O O O O Si O O Si O O O Si O O Si O O Si O O O O O O O O O O Si O Si O Si O O Si O Si O O O O Si O Si O O Si O O Si Si Si O O Si O O O O O Si Si O Si Si O Si Si Si O O O O O O O O O O Hf Hf Hf Hf Hf O Hf O O Hf Hf O O O O O O O O Hf O O O Hf Hf O Hf O O Hf Hf O Hf O O Hf O O O O O O Hf O O Hf Hf Hf O O Hf Hf Hf O Hf O O O O O O O O O Ta Y O O O O O O Ta O O O O O Ta Ta Y Y O O Y O O O", "tags": "010000101011000010001100101101100111011101101010101010001111111000110110212121212221211122121222221122121221111222212111122112112111222211111221111111111111111111111111", "positions_angstrom": [[1.927, 1.31, 7.405], [8.589, 10.116, 12.362], [3.949, 4.829, 5.634], [0.362, 1.265, 5.284], [1.901, 1.433, 5.772], [4.692, 8.739, 5.15], [4.846, 5.981, 14.194], [2.369, 4.428, 5.764], [0.031, 0.926, 13.95], [0.579, 6.617, 7.208], [9.545, 9.895, 16.468], [1.742, 4.53, 12.745], [9.398, 4.539, 6.985], [5.057, 4.369, 7.835], [8.849, 8.543, 5.83], [2.846, 0.21, 5.258], [7.083, 6.648, 15.205], [0.757, 1.27, 8.522], [10.086, 7.746, 5.108], [2.122, 8.178, 5.629], [0.524, 10.158, 11.74], [6.345, 4.842, 9.982], [7.41, 8.107, 5.197], [7.438, 3.297, 8.21], [5.203, 2.552, 9.619], [5.612, 6.641, 6.444], [5.162, 8.011, 9.49], [2.117, 8.327, 10.92], [5.364, 5.053, 6.404], [8.758, 4.468, 10.788], [5.636, 7.794, 11.046], [6.166, 9.104, 7.268], [8.04, 3.655, 6.733], [4.349, 7.57, 12.038], [0.2, 5.024, 9.309], [8.88, 8.129, 9.032], [9.86, 1.13, 7.717], [9.922, 0.587, 12.474], [6.249, 9.124, 11.771], [0.349, 2.506, 9.555], [2.357, 2.89, 5.21], [7.963, 9.253, 9.802], [1.338, 8.075, 14.94], [6.804, 4.389, 5.923], [10.264, 3.843, 10.362], [1.598, 4.3, 7.22], [4.336, 1.159, 11.651], [5.981, 8.136, 5.96], [6.872, 0.945, 10.823], [1.528, 5.65, 5.009], [5.313, 1.15, 10.385], [9.491, 1.085, 6.13], [6.03, 3.704, 8.915], [8.904, 10.156, 5.678], [3.611, 9.394, 7.456], [0.962, 7.053, 5.691], [2.787, 3.353, 12.959], [10.325, 8.335, 9.733], [8.337, 6.628, 9.333], [1.244, 10.461, 9.341], [0.603, 4.069, 11.714], [7.498, 10.005, 11.189], [2.716, 7.512, 12.19], [8.875, 8.168, 7.404], [4.966, 9.235, 8.347], [0.256, 5.11, 7.723], [2.28, 5.964, 12.254], [7.661, 5.636, 10.425], [3.306, 9.262, 5.856], [0.915, 9.315, 10.429], [4.975, 0.044, 9.262], [8.444, 2.309, 5.91], [2.569, 6.592, 23.929], [3.602, 0.348, 18.003], [2.565, 1.343, 23.932], [4.601, 3.096, 18.961], [6.067, 9.032, 23.987], [9.62, 5.448, 20.218], [4.314, 1.383, 21.977], [4.203, 8.849, 16.436], [9.567, 5.221, 22.457], [4.317, 2.636, 23.561], [0.818, 7.885, 23.559], [2.415, 9.13, 17.874], [7.816, 7.885, 23.559], [9.491, 2.046, 11.966], [0.728, 6.67, 19.799], [9.788, 2.525, 19.55], [7.816, 1.385, 21.976], [0.817, 2.635, 23.56], [0.837, 1.339, 19.909], [2.568, 9.033, 23.991], [7.272, 9.215, 15.303], [0.818, 4.106, 22.171], [0.813, 1.384, 21.975], [2.567, 3.784, 23.989], [9.566, 6.589, 23.929], [7.814, 6.635, 21.974], [7.795, 4.458, 13.794], [2.866, 4.328, 18.637], [6.065, 6.592, 23.929], [9.567, 3.781, 23.982], [9.569, 7.977, 20.123], [2.569, 10.471, 22.462], [9.64, 9.357, 18.581], [6.067, 1.343, 23.932], [6.067, 5.222, 22.458], [6.137, 8.027, 19.799], [1.834, 6.73, 15.74], [8.697, 7.52, 15.924], [4.158, 1.304, 19.764], [7.816, 9.358, 22.171], [6.067, 10.472, 22.462], [9.568, 9.029, 23.982], [6.068, 3.783, 23.986], [7.912, 1.454, 19.84], [4.315, 6.633, 21.972], [8.312, 8.012, 17.872], [7.684, 5.614, 18.293], [2.563, 0.174, 20.408], [6.09, 5.438, 20.347], [4.317, 4.106, 22.172], [4.316, 7.884, 23.559], [7.412, 3.014, 18.782], [4.795, 10.424, 14.26], [7.817, 2.636, 23.56], [4.531, 6.944, 19.946], [7.813, 6.935, 19.782], [4.317, 9.356, 22.172], [9.74, 5.78, 16.386], [4.004, 1.88, 13.465], [6.055, 4.441, 18.397], [9.568, 10.471, 22.46], [0.821, 9.358, 22.173], [2.567, 5.221, 22.459], [7.816, 4.108, 22.17], [9.567, 0.11, 20.322], [5.961, 0.921, 16.64], [6.018, 0.651, 20.243], [2.266, 2.633, 19.545], [2.621, 4.159, 16.659], [9.567, 1.339, 23.932], [0.816, 6.632, 21.975], [2.529, 5.525, 20.331], [4.34, 0.224, 16.068], [5.433, 8.041, 14.519], [0.698, 8.033, 18.204], [6.839, 6.716, 11.39], [2.978, 1.414, 15.356], [1.705, 9.376, 15.89], [0.848, 4.62, 14.14], [4.377, 5.712, 18.352], [6.158, 4.746, 14.652], [5.398, 3.067, 13.998], [0.962, 5.21, 18.27], [6.096, 4.24, 16.44], [8.05, 0.285, 18.229], [8.387, 1.714, 15.35], [1.031, 4.992, 16.073], [7.788, 0.263, 16.254], [9.428, 3.155, 13.873], [0.691, 0.976, 15.948], [0.058, 3.22, 16.31], [0.887, 0.154, 18.22], [9.348, 4.208, 18.22], [10.259, 7.94, 14.669], [2.936, 8.014, 19.409], [2.316, 8.206, 13.609]]}, "structure_after_r2SCAN": {"cell_angstrom": [10.5, 10.5, 29.0], "elements": "O O O O Si O O Si O O O Si O O Si O O Si O O O O O O O O O O Si O Si O Si O O Si O Si O O O O Si O Si O O Si O O Si Si Si O O Si O O O O O Si Si O Si Si O Si Si Si O O O O O O O O O O Hf Hf Hf Hf Hf O Hf O O Hf Hf O O O O O O O O Hf O O O Hf Hf O Hf O O Hf Hf O Hf O O Hf O O O O O O Hf O O Hf Hf Hf O O Hf Hf Hf O Hf O O O O O O O O O Ta Y O O O O O O Ta O O O O O Ta Ta Y Y O O Y O O O", "tags": "010000101011000010001100101101100111011101101010101010001111111000110110212121212221211122121222221122121221111222212111122112112111222211111221111111111111111111111111", "positions_angstrom": [[1.927, 1.31, 7.405], [8.629, 10.135, 12.358], [3.949, 4.829, 5.634], [0.362, 1.265, 5.284], [1.901, 1.433, 5.772], [4.692, 8.739, 5.15], [4.95, 6.016, 14.066], [2.369, 4.428, 5.764], [0.193, 0.996, 13.778], [0.579, 6.617, 7.208], [9.676, 9.925, 16.273], [1.815, 4.552, 12.612], [9.398, 4.539, 6.985], [5.057, 4.369, 7.835], [8.849, 8.543, 5.83], [2.846, 0.21, 5.258], [7.212, 6.672, 15.014], [0.757, 1.27, 8.522], [10.086, 7.746, 5.108], [2.122, 8.178, 5.629], [0.534, 10.068, 11.666], [6.337, 4.84, 9.986], [7.41, 8.107, 5.197], [7.438, 3.297, 8.21], [5.222, 2.541, 9.606], [5.612, 6.641, 6.444], [5.215, 8.004, 9.46], [2.205, 8.324, 10.767], [5.364, 5.053, 6.404], [8.755, 4.415, 10.739], [5.708, 7.774, 11.0], [6.166, 9.104, 7.268], [8.04, 3.655, 6.733], [4.408, 7.546, 11.952], [0.211, 5.01, 9.307], [8.899, 8.088, 9.02], [9.86, 1.13, 7.717], [9.988, 0.578, 12.372], [6.308, 9.087, 11.775], [0.396, 2.504, 9.54], [2.357, 2.89, 5.21], [8.015, 9.217, 9.817], [1.432, 8.108, 14.781], [6.804, 4.389, 5.923], [10.264, 3.811, 10.335], [1.598, 4.3, 7.22], [4.341, 1.11, 11.597], [5.981, 8.136, 5.96], [6.894, 0.914, 10.796], [1.528, 5.65, 5.009], [5.341, 1.137, 10.359], [9.491, 1.085, 6.13], [6.032, 3.705, 8.912], [8.904, 10.156, 5.678], [3.611, 9.394, 7.456], [0.962, 7.053, 5.691], [2.86, 3.372, 12.773], [10.364, 8.251, 9.685], [8.345, 6.586, 9.292], [1.225, 10.43, 9.284], [0.572, 4.058, 11.713], [7.541, 9.991, 11.186], [2.782, 7.502, 12.036], [8.875, 8.168, 7.404], [4.966, 9.235, 8.347], [0.256, 5.11, 7.723], [2.334, 5.956, 12.035], [7.68, 5.606, 10.401], [3.306, 9.262, 5.856], [0.944, 9.259, 10.344], [4.987, 0.042, 9.242], [8.444, 2.309, 5.91], [2.7, 6.663, 23.735], [3.722, 0.4, 17.831], [2.696, 1.414, 23.738], [4.733, 3.147, 18.777], [6.198, 9.103, 23.793], [9.743, 5.506, 20.031], [4.445, 1.454, 21.783], [4.328, 8.89, 16.294], [9.699, 5.292, 22.263], [4.448, 2.707, 23.368], [0.949, 7.956, 23.365], [2.552, 9.171, 17.68], [7.947, 7.956, 23.365], [9.532, 2.012, 11.808], [0.856, 6.725, 19.609], [9.924, 2.565, 19.346], [7.947, 1.456, 21.783], [0.948, 2.706, 23.366], [0.972, 1.389, 19.716], [2.699, 9.104, 23.797], [7.37, 9.238, 15.158], [0.95, 4.177, 21.977], [0.944, 1.455, 21.781], [2.698, 3.855, 23.795], [9.697, 6.66, 23.735], [7.945, 6.706, 21.78], [7.908, 4.5, 13.592], [3.006, 4.37, 18.472], [6.196, 6.663, 23.735], [9.698, 3.852, 23.788], [9.7, 8.034, 19.939], [2.7, 10.542, 22.268], [9.777, 9.408, 18.393], [6.198, 1.414, 23.738], [6.198, 5.292, 22.264], [6.259, 8.071, 19.586], [1.942, 6.788, 15.604], [8.812, 7.552, 15.752], [4.288, 1.355, 19.574], [7.948, 9.429, 21.977], [6.198, 10.543, 22.268], [9.699, 9.1, 23.789], [6.199, 3.854, 23.792], [8.045, 1.5, 19.643], [4.446, 6.704, 21.778], [8.436, 8.07, 17.696], [7.806, 5.67, 18.104], [2.69, 0.222, 20.218], [6.217, 5.493, 20.156], [4.448, 4.177, 21.978], [4.448, 7.954, 23.365], [7.536, 3.074, 18.628], [4.91, 10.457, 14.119], [7.948, 2.707, 23.366], [4.659, 6.985, 19.748], [7.939, 6.99, 19.588], [4.448, 9.427, 21.979], [9.856, 5.839, 16.24], [4.077, 1.933, 13.364], [6.185, 4.491, 18.202], [9.7, 10.542, 22.266], [0.952, 9.428, 21.979], [2.698, 5.292, 22.265], [7.948, 4.179, 21.976], [9.706, 0.159, 20.134], [6.11, 0.972, 16.489], [6.151, 0.7, 20.052], [2.408, 2.686, 19.395], [2.745, 4.19, 16.502], [9.698, 1.41, 23.738], [0.947, 6.703, 21.781], [2.673, 5.59, 20.143], [4.493, 0.268, 15.921], [5.548, 8.075, 14.37], [0.834, 8.083, 18.024], [6.905, 6.705, 11.374], [3.115, 1.468, 15.231], [1.817, 9.417, 15.704], [0.99, 4.699, 14.025], [4.511, 5.754, 18.152], [6.286, 4.791, 14.476], [5.485, 3.126, 13.823], [1.095, 5.268, 18.097], [6.277, 4.257, 16.252], [8.212, 0.355, 18.029], [8.516, 1.731, 15.116], [1.153, 5.04, 15.949], [7.923, 0.303, 16.057], [9.558, 3.216, 13.669], [0.818, 1.029, 15.783], [0.158, 3.271, 16.147], [1.019, 0.206, 18.028], [9.46, 4.252, 18.038], [10.359, 7.966, 14.489], [3.076, 8.065, 19.214], [2.379, 8.204, 13.438]]}, "run_times": ["melt and quench of 2 cells with the learned potential PET-MAD, 64 runs (168 atoms): 2,266 to 6,217 s each on 4 vCPUs (AMD EPYC, Intel Xeon).", "r²SCAN relaxation, 128 runs (168 atoms): 132 to 744 s each on 16 vCPUs (AMD EPYC, Intel Xeon).", "HSE06 single point, 4 runs (168 atoms): 416 to 631 s each on 16 vCPUs (AMD EPYC)."]}